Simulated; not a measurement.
{"formula": "Ca2Pd5In", "space_group": "I4/mmm", "property": "electric field gradients and quadrupole couplings", "method": {"name": "r²SCAN", "program": "our DFT code", "known_error": "In our tests on 74 crystals, 83 quadrupole couplings of various elements lay typically 10% from the measured ones, and within 25% four times in five, though small ones can be far off."}, "notes": ["The gradients are for atoms at rest. Vzz is the tensor's principal value of largest size. A coupling is the size of eQVzz/h, for the isotope's tabulated quadrupole moment Q (Stone, IAEA, INDC(NDS)-0833, 2021). A site's number counts its element's sites in the structure's order.", "Spin–orbit coupling is left out, which can move the gradients at and beside In. In our tests it moved some heavy elements' by next to nothing, and Bi's in Bi₂Se₃ by over half."], "caution": "Some of these results are doubtful; see the notes after them.", "structure": {"cell": {"a": 6.126, "c": 7.579}, "sites": [["Ca", "4c", 0, 0.5, 0], ["Pd", "2a", 0, 0, 0], ["Pd", "8f", 0.25, 0.25, 0.25], ["In", "2b", 0, 0, 0.5]], "relaxed_in": "r²SCAN", "starting_structure": "a calculated one from the Alexandria database"}, "values": {"sites": {"Ca": {"Vzz_1e21_V_per_m2": -0.24, "asymmetry": 0.32, "isotope": "43Ca", "quadrupole_coupling_size_MHz": 0.24, "highest_NQR_line_MHz": 0.051}, "Pd1": {"Vzz_1e21_V_per_m2": -5.89, "asymmetry": 0.0, "isotope": "105Pd", "quadrupole_coupling_size_MHz": 93.9, "highest_NQR_line_MHz": 28.2}, "Pd2": {"Vzz_1e21_V_per_m2": -8.02, "asymmetry": 0.05, "isotope": "105Pd", "quadrupole_coupling_size_MHz": 128, "highest_NQR_line_MHz": 38.4}, "In": {"Vzz_1e21_V_per_m2": -1.94, "asymmetry": 0.0, "Vzz_axis": "along c", "isotope": "115In", "quadrupole_coupling_size_MHz": 36.1, "highest_NQR_line_MHz": 6.02}}}, "ground_state": {"method": "r²SCAN", "program": "our DFT code", "energy_above_hull_meV_per_atom": 62, "magnetic_order": "none"}, "notes_on_the_results": {"notes": ["By Löwdin's projections, In's p orbital along the axis of Vzz holds 0.83 electrons, and the two across it 0.78 each on average. These counts move charge from anions to cations, so they compare only between sites with like neighbours, and to about 0.03 electron. In our tests an imbalance of under 0.2 electron followed the gradient poorly.", "The gradient at Pd1 and Pd2 is what is left of large parts that cancel. In our repeats of gradients over 0.3 × 10²¹ V/m² that passed our other checks, our DFT code's and VASP's sizes differed by over a quarter at 3 of 36 sites of Pd and 12 of 55 of Pt.", "At Ca, Pd1 and Pd2, a coarser mesh of k-points may change the gradient by up to a quarter, or by 0.04 × 10²¹ V/m² where it is small."]}, "run_times": {"this_property": ["Our DFT code, r²SCAN single point with electric field gradients (8 atoms, 14×14×14 k-mesh): 15 s on 16 vCPUs (AMD EPYC).", "Our DFT code, r²SCAN single point with electric field gradients (8 atoms, 11×11×11 k-mesh): 24 s on 4 vCPUs (AMD EPYC).", "Our DFT code, r²SCAN single point (8 atoms, 9×9×9 k-mesh): 17 s on 4 vCPUs (AMD EPYC).", "Together these used 6.7 vCPU-minutes."]}}